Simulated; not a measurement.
{"subject": "Diffusion of one Mo adatom on monolayer MoS₂", "series": ["Adatoms on monolayer MoS₂, in which the adatom changes", "Mo adatoms on free-standing monolayers, in which the monolayer changes"], "substrate": "The cell has Mo₁₆S₃₂ and one adatom, in 12.69 × 12.69 Å at 60°, and is 18.6 Å high. The sheet is free-standing, with no atom held, and its unstrained r²SCAN+rVV10 lattice constant is 3.172 Å. The clean slab was relaxed in each semilocal method, also from one random shake, which found nothing lower by over 0.02 eV.", "method": {"r²SCAN+rVV10": "Plane-wave PAW in the DFT code, with a cutoff of 450 eV (the middle of a smooth one), 2 × 2 k-points centred on Γ, Gaussian smearing of 0.01 eV extrapolated to zero, and a dipole correction. Spin is collinear, with a free moment. Each site and saddle is converged to 0.03 eV/Å on DFT's own forces, and each saddle's DFT curvature along its path is negative or nearly zero, unless a doubt says otherwise. Forces had an SCF tolerance of 1e-6 eV an atom, which is looser than the default. Each energy had the default, and the program's search for lower electronic states.", "rev-vdW-DF2": "Converged in the same way at its own lattice constant (-0.1%), with a cutoff of 420 eV. Its points began at r²SCAN+rVV10's, and it had no search of its own for other sites or paths.", "PBEsol": "Converged in the same way at its own lattice constant (-1.0%), with a cutoff of 420 eV. Its points began at r²SCAN+rVV10's, and it had no search of its own for other sites or paths.", "HSE06+D3(BJ)": "Single points on r²SCAN+rVV10's structures, at 420 eV, with the search for lower electronic states. D3 has its published weights, under which its coefficients can jump along a path, so the barriers are HSE06's without it. Only each route's highest saddle was repeated.", "search": "The learned potential PET-MAD-S v1.6.0 and then PET-OMat-S v1.0.0, corrected to this case's 21 r²SCAN+rVV10 points, proposed the structures. From 6 unlike places it found 2 sites and traced 2 paths between sites. Exchange with the surface's atoms isn't covered. Every energy here is DFT's, but which sites a saddle joins, and the stability of each point in other directions, rest on that corrected potential.", "left_out": "The energies have no zero-point or thermal part, and no spin–orbit coupling. The cell is neutral, and the surface has no defects but those named."}, "known_errors": ["Against 87 measured barriers on flat faces, mostly of metals, r²SCAN+rVV10's median error is 26% (0.08 eV), more often too high than too low, which misses our mark of 20%. Between cases that share an adatom or a substrate and differ by over 0.1 eV, it has the right order in 169 of 186 pairs, with a mean error of 47% of the mean difference. The measurements have errors too, and those of different laboratories sometimes differ severalfold. Only 9 of them aren't on metals (Ge(001), Si(001), TiO2(110), graphene), and there the median error is 31% (0.09 eV), or 26% in PBEsol.", "Against 26 measured adsorption energies of metal atoms, nearly all on metals, r²SCAN+rVV10's median error is 26% (0.53 eV; always guessing the measured median gives 15%), and it binds too strongly in 21. That misses our mark of 10%.", "A harder search from other starts, begun on another potential, was made for 10 random cases of this sort. It changed 1 of 8 barriers by over 0.03 eV (+0.03 eV), and 1 more had a value in only one of the searches. Rearranged structures are only met by chance, and it met one over 0.1 eV below the usual search's lowest in none of those cases. In one its lowest site was 0.4 eV (15%) higher.", "In 5 random cases on sheets, a wider cell changed barriers by a mean of 0.01 eV (2% of their mean size) and at most 0.02 eV, and adsorption energies by a mean of 0.03 eV (1% of their mean size) and at most 0.08 eV. In 1 case the larger cell gave no barrier."], "meanings": "An adsorption energy is from the clean slab and the free atom, and is negative where the atom binds. A barrier for hopping is the highest saddle on the lowest route that was found from the adatom's lowest site to a copy of it, less that site's energy. A structure counts as rearranged, and not as a site, if an atom of the slab has left its place, or if the adatom lies over 2 Å below where it would touch the slab from above (by covalent radii).", "doubts": ["Some of these results are doubtful; see the notes after them."], "energies_eV": {"barrier for hopping, in the easiest direction": {"r²SCAN+rVV10": 0.182, "HSE06": 0.126}, "adsorption energy": {"r²SCAN+rVV10": -1.141, "HSE06+D3(BJ)": -1.384}}, "agreement_between_methods": ["The barrier for hopping spans 0.700 eV among these 4 methods, or 160% of their mean size.", "The adsorption energy spans 0.839 eV among these 4 methods, or 54% of their mean size.", "They agree on the sign of each energy that more than one of them gives."], "rates_per_second": {"about": "At 25, 100, 250 and 400 °C, for crossing one copy of that saddle from the site that its barrier counts from, by transition-state theory with no tunnelling or recrossing. Every method takes r²SCAN+rVV10's prefactors, which treat the adatom alone, on a held slab, as a quantum harmonic oscillator. The prefactors haven't been checked against measurements, and an error of 0.1 eV in a barrier changes a rate 49-fold at 25 °C and 5.6-fold at 400 °C.", "hopping, in the easiest direction": {"prefactor": "3.3e12, 3.3e12, 3.2e12, 3.2e12 (from vibrations of 2.5, 2.5 and 2.8 THz at the site, and 2.1 and 2.6 THz across the saddle)", "note": "The barrier is under 3 kT from 250 °C in HSE06. The motion is then no longer by separate hops, and the rate is only a scale.", "r²SCAN+rVV10": "2.7e9, 1.1e10, 5.7e10, 1.4e11", "rev-vdW-DF2": "1.4e2, 1.7e4, 4.0e6, 8.3e7", "PBEsol": "3.6e-2, 2.3e1, 3.6e4, 2.1e6", "HSE06": "2.4e10, 6.5e10, 2.0e11, 3.7e11", "fastest_over_slowest": "6.8e11, 2.8e9, 5.5e6, 1.7e5"}}, "routes_in_r²SCAN+rVV10": {"barrier for hopping, in the easiest direction": "Routes of this height span the whole plane. On the corrected potential one of them has 2 moves, of 1.8 and 1.8 Å, and advances by (1.6, -2.8) Å."}, "sites_and_saddles_in_r²SCAN+rVV10": {"lowest site": {"place": "the site above Mo", "nearest_neighbours_A": "3 S at 2.52, 1 Mo at 3.25", "height_over_the_clean_slab's_outermost_atom_A": 1.72, "most_displaced_atom_of_the_slab": "S, by 0.07 Å", "adatom's_Bader_charge_e": 0.66, "adatom's_Hirshfeld_moment_muB": 4.37, "cell's_moment_muB": 6.0, "highest_filled_and_lowest_empty_level_at_the_sampled_k_points_from_the_vacuum_eV": {"r²SCAN+rVV10": [-4.39, -4.01], "HSE06+D3(BJ)": [-4.23, -3.67]}, "atoms_around_the_adatom_A": "Mo 0.00 0.00 0.00; S 0.00 -1.88 -1.67; S -1.63 0.94 -1.67; S 1.63 0.94 -1.67; Mo 0.00 0.00 -3.25; S -3.19 -1.84 -1.72; S 3.19 -1.84 -1.72; S 0.00 3.68 -1.72"}, "saddle of the hop": {"energy_over_the_lowest_site_eV": 0.182, "place": "0.8 Å from a hexagon's centre", "nearest_neighbours_A": "2 S at 2.58", "height_over_the_clean_slab's_outermost_atom_A": 2.04, "most_displaced_atom_of_the_slab": "S, by 0.04 Å", "adatom's_Bader_charge_e": 0.53, "adatom's_Hirshfeld_moment_muB": 4.84, "cell's_moment_muB": 6.0, "highest_filled_and_lowest_empty_level_at_the_sampled_k_points_from_the_vacuum_eV": {"r²SCAN+rVV10": [-4.39, -3.91], "HSE06+D3(BJ)": [-4.23, -3.63]}, "adatom's_rough_share_of_the_motion_along_the_path": 0.97, "atoms_around_the_adatom_A": "Mo 0.00 0.00 0.00; S 0.69 1.46 -2.02; S -0.92 -1.32 -2.02; S 2.25 -1.30 -2.03; S -2.51 1.45 -2.03; Mo -0.91 0.53 -3.58"}, "other site 1": {"energy_over_the_lowest_site_eV": 0.124, "place": "a hexagon's centre", "nearest_neighbours_A": "3 S at 2.63", "height_over_the_clean_slab's_outermost_atom_A": 1.91, "most_displaced_atom_of_the_slab": "S, by 0.04 Å", "adatom's_Bader_charge_e": 0.59, "adatom's_Hirshfeld_moment_muB": 4.67, "cell's_moment_muB": 6.0, "highest_filled_and_lowest_empty_level_at_the_sampled_k_points_from_the_vacuum_eV": {"r²SCAN+rVV10": [-4.4, -3.9]}, "atoms_around_the_adatom_A": "Mo 0.00 0.00 0.00; S 1.59 -0.92 -1.87; S 0.00 1.84 -1.87; S -1.60 -0.92 -1.87; Mo 1.58 0.92 -3.44; Mo 0.00 -1.83 -3.44; Mo -1.59 0.92 -3.44; S 3.18 1.84 -1.90; S 0.00 -3.68 -1.90; S -3.18 1.84 -1.90"}}, "clean_surface": {"band_edges_on_a_Γ_centred_3x3_mesh_from_the_vacuum_eV": {"r²SCAN+rVV10": [-6.16, -4.39], "HSE06+D3(BJ)": [-6.38, -4.23]}, "the_same_at_the_k_points_of_the_adatom's_runs,_which_can_miss_the_edges": {"r²SCAN+rVV10": [-6.16, -4.21], "HSE06+D3(BJ)": [-6.42, -4.01]}}, "free_atom": {"moment_muB": {"r²SCAN+rVV10": 6.0, "rev-vdW-DF2": 6.0, "PBEsol": 6.0, "HSE06+D3(BJ)": 6.0}}, "notes_on_the_results": {"doubts": ["In rev-vdW-DF2 and PBEsol the spin differs between a site and its saddle. The barrier assumes that it changes freely, and a crossing of the two states elsewhere on the path could lie higher.", "The methods give the adatom unlike spins at its lowest site, with 4.4 μB in r²SCAN+rVV10, 2.4 μB in rev-vdW-DF2, 2.3 μB in PBEsol and 4.4 μB in HSE06+D3(BJ)."]}, "run_times": ["r²SCAN+rVV10 scan of a sheet's lattice constant in the DFT code (3 atoms): 13 s on 8 vCPUs (AMD EPYC).", "r²SCAN+rVV10 relaxation of a clean slab (48 atoms): 111 s on 16 vCPUs (AMD EPYC).", "search for sites and paths on the learned potential PET-MAD-S v1.6.0 (49 atoms): 76 s on 8 vCPUs (AMD EPYC).", "r²SCAN+rVV10 single points that steer the search in the DFT code, 5 runs (49 atoms): 36 to 214 s each on 16 vCPUs (AMD EPYC).", "search for sites and paths on the learned potential PET-OMat-S v1.0.0, corrected to the DFT points so far, 4 runs (49 atoms): 72 to 200 s each on 8 vCPUs (AMD EPYC, Intel Xeon).", "r²SCAN+rVV10 points that settle a minimum, and its search for lower states, in the DFT code, 2 runs (49 atoms): 143 to 184 s each on 16 vCPUs (AMD EPYC).", "r²SCAN+rVV10 points that settle a saddle, and its search for lower states, in the DFT code (49 atoms): 184 s on 16 vCPUs (AMD EPYC).", "r²SCAN+rVV10 single point of a clean slab, with the search for lower states, in the DFT code (48 atoms): 105 s on 16 vCPUs (AMD EPYC).", "r²SCAN+rVV10 states of a free atom in the DFT code (1 atoms): 25 s on 8 vCPUs (AMD EPYC).", "r²SCAN+rVV10 single point of a clean slab, for its band edges, in the DFT code (48 atoms): 6 s on one H200.", "r²SCAN+rVV10 single points for the adatom's vibrations in the DFT code, 2 runs (49 atoms): 101 to 104 s each on 16 vCPUs (AMD EPYC).", "rev-vdW-DF2 scan of a sheet's lattice constant in the DFT code (3 atoms): 16 s on 8 vCPUs (AMD EPYC).", "rev-vdW-DF2 relaxation of a clean slab, 2 runs (48 atoms): 12 to 43 s each on 16 vCPUs (AMD EPYC).", "rev-vdW-DF2 single point of a clean slab, with the search for lower states, in the DFT code (48 atoms): 37 s on 16 vCPUs (AMD EPYC).", "rev-vdW-DF2 states of a free atom in the DFT code (1 atoms): 18 s on 8 vCPUs (AMD EPYC).", "rev-vdW-DF2 points that settle a minimum, and its search for lower states, in the DFT code, 2 runs (49 atoms): 96 to 250 s each on 16 vCPUs (AMD EPYC).", "rev-vdW-DF2 points that settle a saddle, and its search for lower states, in the DFT code (49 atoms): 130 s on 16 vCPUs (AMD EPYC).", "PBEsol scan of a sheet's lattice constant in the DFT code (3 atoms): 12 s on 8 vCPUs (AMD EPYC).", "PBEsol relaxation of a clean slab, 2 runs (48 atoms): 7 to 41 s each on 16 vCPUs (AMD EPYC).", "PBEsol single point of a clean slab, with the search for lower states, in the DFT code (48 atoms): 29 s on 16 vCPUs (AMD EPYC).", "PBEsol states of a free atom in the DFT code (1 atoms): 10 s on 8 vCPUs (AMD EPYC).", "PBEsol points that settle a minimum, and its search for lower states, in the DFT code, 2 runs (49 atoms): 139 to 250 s each on 16 vCPUs (AMD EPYC).", "PBEsol points that settle a saddle, and its search for lower states, in the DFT code (49 atoms): 104 s on 16 vCPUs (AMD EPYC).", "HSE06+D3(BJ) single point of a clean slab, with the search for lower states, in the DFT code (48 atoms): 26 s on one H100.", "HSE06+D3(BJ) states of a free atom in the DFT code (1 atoms): 21 s on 8 vCPUs (AMD EPYC).", "HSE06+D3(BJ) single point of a clean slab, for its band edges, in the DFT code (48 atoms): 9 s on one H100.", "HSE06+D3(BJ) single points, with the search for lower states, in the DFT code (49 atoms): 49 s on one H100."]}